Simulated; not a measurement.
{"formula": "Sc2Si", "space_group": "Pnma", "property": "orbital make-up of the electronic states", "method": {"name": "r²SCAN, with Löwdin's projections of the states", "program": "our DFT code", "known_error": "In our tests on 61 crystals, our DFT code and VASP agreed within 0.05 eV on a centre and 1 point on a share nine times in ten, but another choice of orbitals often changes a share by 10 to 60% of itself, and typically moves a centre by 0.1 eV, or by 0.3 for an early metal's d and 0.7 for a metal's p."}, "notes": ["Our DFT code projects the states on free atoms' orbitals, made orthogonal by Löwdin's method, and our own script averages over energy, so counts and shares are approximate.", "A shell's centre is the mean energy of the middle 80% of its filled states, over all its element's atoms, and its marks are the means around their 10% and 90% points. Its count includes its share of the bonds, so a formally empty shell has one too.", "Energies are from the Fermi level, and states are counted down to −17 eV. A shell may have gaps between its marks, so its centre is a mean and needn't be a level. Weight in a distant band can pull a mark far out, and the centre too.", "Densities of states are of both spins, and are converged to about 5%, except beside narrow peaks and in dips. Those at the Fermi level are averaged over about 0.1 eV, so beside a steep edge they take in its tail.", "The rest of the states lies in shells that aren't named, such as most elements' outer s, or in no orbital, as between the atoms. Most metals' empty p shells aren't projected on, so their neighbours' counts and shares take in part of that weight.", "The d shell of Sc is wide enough to take in part of the neighbours' states, so its weight in the filled states and at the Fermi level can be too high.", "The remaining notes are on the crystal's structure and ground state.", "r²SCAN can give a metal moments that are too large, or that the real one lacks, and can choose the wrong order."], "structure": {"cell": {"a": 7.121, "b": 4.092, "c": 8.423}, "sites": [["Sc", "4c", 0.0352, 0.25, 0.1685], ["Sc", "4c", 0.1395, 0.25, 0.5631], ["Si", "4c", 0.2481, 0.25, 0.8715]], "relaxed_in": "r²SCAN", "starting_structure": "a calculated one from the Open Quantum Materials Database"}, "values": {"filled_shells": {"Sc 3d": {"electrons_per_atom": 1.9, "centre_eV": -1.77, "lower_mark_eV": -5.0, "upper_mark_eV": -0.4}, "Si 3p": {"electrons_per_atom": 3.5, "centre_eV": -2.58, "lower_mark_eV": -4.1, "upper_mark_eV": -1.5}}, "states_at_the_fermi_level_per_eV_per_atom": 0.45, "mean_states_per_eV_per_atom_in_ranges_from_the_fermi_level": {"−1.5 to 0 eV": 0.5, "−0.3 to 0 eV": 0.3, "0 to 0.3 eV": 1.06, "0 to 1.5 eV": 0.97}, "shares_at_the_fermi_level_percent": {"Sc 3d": 82, "Si 3p": 6, "the rest": 12}, "states_at_the_fermi_level_per_eV_per_atom_of_its_element": {"Sc 3d": 0.56, "Si 3p": 0.082}}, "ground_state": {"method": "r²SCAN", "program": "our DFT code", "energy_above_hull_meV_per_atom": 58, "magnetic_order": "ferromagnetic"}, "notes_on_the_results": {"notes": ["Within 1.5 eV of the Fermi level the density of states, per eV and atom and averaged over about 0.1 eV, is highest (1.42) at +0.30 eV. It stays above half of that from +0.08 to +0.88 eV. Within 1.5 eV of the Fermi level it is lowest (0.28) at −0.15 eV."]}, "run_times": {"this_property": ["Our DFT code, r²SCAN single point with density of states (12 atoms, 225 k-points, 1,152-point k-mesh for the density of states, spin-polarised): 2.2 min on 16 vCPUs (AMD EPYC)."]}}